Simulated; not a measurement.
{"series": "Zr(N(CH3)2)3(Cp)* → Zr(N(CH3)2)3* + (Cp)* (Cp is cyclopentadienyl, C5H5), on the clean faces of conductors", "what_changes": "the face", "about": "These values are gathered from the members' own records, and the series may have further members that aren't given here. A pair of members is compared in the methods that have both. The methods disagree on it if two put it in opposite orders, each by more than any stated margin, and it's otherwise too close to tell if one is within that margin. Signs are counted likewise. A percentage is null where the mean size is within the margin. Agreement between methods doesn't show that they're right.", "quantities": [{"quantity": "the reaction's energy, in eV", "methods_and_checks": ["Plane-wave PAW DFT. rev-vdW-DF2 made the structures and vibrations, from starts that learned potentials proposed, and r²SCAN+rVV10, optB88-vdW and RPBE are single points on those structures. optB88-vdW is close kin to rev-vdW-DF2, so their agreement shows little, and RPBE has no dispersion, so it binds large fragments too weakly. A star marks what is adsorbed. Each fragment is alone in its cell on a clean face, where a film that grows is crowded and rough. Energies are electronic, with no zero-point energy unless they say so. Against 9 binding energies of H, O and small molecules on Ru, Rh and Ir, derived from measurements, the mean absolute error was 0.33 eV (29% of the mean size) in rev-vdW-DF2, 0.49 (43%) in r²SCAN+rVV10, 0.33 (29%) in optB88-vdW and 0.29 (25%) in RPBE. In rev-vdW-DF2, all of them were too strong. RPBE's error is mostly that of NH₃ and two alkanes, which it binds too weakly or not at all. In rev-vdW-DF2, 7 differences between them of over 0.2 eV (0.61 on average) were 25% off, and 100% had the right sign. So rev-vdW-DF2 missed our pass mark (0.2 eV and 25%, with differences under 50% off and 85% right in sign). Trends between faces are barely tested. No measured case had a halogen, a precursor or a large ligand, or was on Mo or a compound. In all 26 whole reactions that were checked against tabulated enthalpies (of metal halides, carbonyls and RuO₄), all four methods put the way from the gaseous precursor to the film too far uphill, by a mean 1.6 to 1.9 eV a molecule (47% to 57% of the mean size). Their spread doesn't show this error, and how it's shared among the steps is unknown."], "members": [{"member": "D0₂₃-ZrAl₃(110)", "note": "Zr(N(CH3)2)3(Cp)* is taken as it lands from the gas, with no full bond from its Zr to the slab. A form with one may be much lower, and may be the one in which it lands on another face.", "rev-vdW-DF2": -0.72, "r²SCAN+rVV10": -0.68, "optB88-vdW": -0.64, "RPBE": -0.85}, {"member": "ZrSi₂(021)", "note": "Zr(N(CH3)2)3(Cp)* is taken as it lands from the gas, with no full bond from its Zr to the slab. A form with one may be much lower, and may be the one in which it lands on another face.", "rev-vdW-DF2": -0.63, "r²SCAN+rVV10": -0.66, "optB88-vdW": -0.48, "RPBE": -0.03}], "agreement": {"margin": 0.05, "all methods but RPBE": {"on_each_member's_sign": {"agree": 2, "disagree": 0}, "on_each_pair's_order": {"agree": 0, "disagree": 0, "too_close_to_tell": 1}}, "all methods": {"on_each_member's_sign": {"agree": 1, "disagree": 0, "too_close_to_tell": 1}, "on_each_pair's_order": {"agree": 0, "disagree": 0, "too_close_to_tell": 1}}, "r²SCAN+rVV10 against rev-vdW-DF2": {"on_each_member's_sign": {"agree": 2, "disagree": 0}, "on_each_pair's_order": {"agree": 0, "disagree": 0, "too_close_to_tell": 1}, "mean_difference": 0.005, "mean_absolute_difference_as_percent_of_the_mean_size": 5.2, "mean_absolute_difference_in_changes_between_members_as_percent_of_their_mean_size": 77.8}, "optB88-vdW against rev-vdW-DF2": {"on_each_member's_sign": {"agree": 2, "disagree": 0}, "on_each_pair's_order": {"agree": 1, "disagree": 0}, "mean_difference": 0.115, "mean_absolute_difference_as_percent_of_the_mean_size": 17.0, "mean_absolute_difference_in_changes_between_members_as_percent_of_their_mean_size": 77.8}, "RPBE against rev-vdW-DF2": {"on_each_member's_sign": {"agree": 1, "disagree": 0, "too_close_to_tell": 1}, "on_each_pair's_order": {"agree": 1, "disagree": 0}, "mean_difference": 0.235, "mean_absolute_difference_as_percent_of_the_mean_size": 54.1, "mean_absolute_difference_in_changes_between_members_as_percent_of_their_mean_size": 811.1}}}, {"quantity": "the barrier, as the rise from the reactants to the highest of them, the top and the products, in eV", "methods_and_checks": ["Plane-wave PAW DFT. rev-vdW-DF2 made the structures and vibrations, from starts that learned potentials proposed, and r²SCAN+rVV10, optB88-vdW and RPBE are single points on those structures. optB88-vdW is close kin to rev-vdW-DF2, so their agreement shows little, and RPBE has no dispersion, so it binds large fragments too weakly. A star marks what is adsorbed. Each fragment is alone in its cell on a clean face, where a film that grows is crowded and rough. Energies are electronic, with no zero-point energy unless they say so. Against 15 barriers of small molecules on Ru, Rh, Ir and NiAl, derived from measurements (three are those of functionals that match molecular beams, one of them RPBE), the mean absolute error was 0.41 eV (46% of the mean size) in rev-vdW-DF2, 0.50 (55%) in r²SCAN+rVV10, 0.35 (39%) in optB88-vdW and 0.16 (18%) in RPBE. On average rev-vdW-DF2 put the 7 from the gas 0.56 eV (77%) too low, the 5 splittings on the surface 0.29 eV (31%) too low and the 3 recombinations 0.28 eV (22%) too high. In rev-vdW-DF2, 29 differences between them of over 0.2 eV (0.87 on average) were 58% off, and 86% had the right sign. So rev-vdW-DF2 missed our pass mark (0.2 eV and 25%, with differences under 50% off and 85% right in sign). RPBE met it. Trends between faces are barely tested. No measured case had a halogen, a precursor or a large ligand, or was on Mo or a silicide. In all 26 whole reactions that were checked against tabulated enthalpies (of metal halides, carbonyls and RuO₄), all four methods put the way from the gaseous precursor to the film too far uphill, by a mean 1.6 to 1.9 eV a molecule (47% to 57% of the mean size). Their spread doesn't show this error, and how it's shared among the steps is unknown."], "members": [{"member": "D0₂₃-ZrAl₃(110)", "note": "On the lowest proposed path DFT couldn't converge this step's saddle, so the barrier is only an estimate, which may be too high or too low. Zr(N(CH3)2)3(Cp)* is taken as it lands from the gas, with no full bond from its Zr to the slab. A form with one may be much lower, and may be the one in which it lands on another face.", "r²SCAN+rVV10": 1.31, "optB88-vdW": 1.25, "RPBE": 1.11}, {"member": "ZrSi₂(021)", "note": "On the lowest proposed path DFT couldn't converge this step's saddle, so the barrier is only an estimate, which may be too high or too low. Zr(N(CH3)2)3(Cp)* is taken as it lands from the gas, with no full bond from its Zr to the slab. A form with one may be much lower, and may be the one in which it lands on another face. ", "rev-vdW-DF2": 1.01, "r²SCAN+rVV10": 1.08, "optB88-vdW": 1.01, "RPBE": 0.97}]}]}